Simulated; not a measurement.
{"formula": "Hf2Si", "space_group": "P6_3/mmc", "property": "relaxed structure and formation energy", "method": {"name": "r²SCAN", "program": "dft", "known_error": "On alloys and other crystals with few anions or none in our tests, it missed measured formation enthalpies by 0.05 eV per atom and volumes by 1.5% on average. Its competing phases and elements may have used one too. Put on one zero, their energies agreed within 0.13 meV per atom in nine of ten, but about one magnetic run in fifty ended in another state."}, "notes": ["A learned potential took the relaxation's first steps, and DFT finished it. No distortion of lower symmetry was looked for, except any that an order of spins or orbitals brings, so the crystal may be unstable against one.", "The values with spin–orbit coupling rest on a further run, with no atom moved. All the others leave it out.", "The hull is built from a list of measured and predicted phases of these elements, in the same method. Most of those were relaxed by a learned potential and then loosely by DFT, which in a few left the potential's cell as it was.", "In our tests the cohesive energies of 22 transition metals missed by 0.4 eV per atom on average, and a compound carries its elements' errors in proportion.", "The states at the Fermi level are averaged over about 0.1 eV.", "A label such as Hf1 counts that element's sites, in the structure's order.", "The formation energy is relative to hcp Hf and diamond Si."], "values": {"formation_energy_eV_per_atom": -0.49, "energy_above_hull_meV_per_atom": 299, "cohesive_energy_eV_per_atom": 6.29, "band_gap_eV": 0.0, "states_at_fermi_level_per_eV_per_atom": 0.26, "unenhanced_sommerfeld_coefficient_mJ_per_K2_per_mol_of_atoms": 0.61, "density_g_per_cm3": 11.71, "volume_Å3_per_atom": 18.2, "magnetic_order": "none", "formation_energy_with_spin_orbit_eV_per_atom": -0.49, "band_gap_with_spin_orbit_eV": 0.0, "states_at_fermi_level_with_spin_orbit_per_eV_per_atom": 0.29, "dimensions_of_bonding": 3, "is_polar": false, "nearest_neighbours_Å": {"Hf–Si": 2.73, "Hf–Hf": 2.83}, "neighbours": {"Hf1": "8 Hf (2 at 2.83 and 6 at 3.07 Å) and 6 Si at 3.07 Å", "Hf2": "5 Si (3 at 2.73 and 2 at 2.83 Å) and 6 Hf at 3.07 Å", "Si": "11 Hf (3 at 2.73, 2 at 2.83 and 6 at 3.07 Å)"}, "shortest_distances_of_other_pairs_Å": {"Si–Si": 3.93}, "lowest_mixture_of_other_formulas": [{"formula": "Hf3Si2", "space_group": "P4/mbm", "share_of_atoms": 0.556, "formation_energy_eV_per_atom": -0.843, "structure_is_from": "the Materials Project"}, {"formula": "Hf3Si", "space_group": "P4_2/n", "share_of_atoms": 0.444, "formation_energy_eV_per_atom": -0.553, "structure_is_by_analogy": true}], "energy_above_that_mixture_meV_per_atom": 224}, "measured": ["Measured on Hf2Si (C16, I4/mcm): density 11.7 g/cm³ (X-ray density).", "Measured on Hf2Si (I4/mcm): density 11.685 g/cm³ (X-ray).", "Measured on Hf2Si (I4/mcm): formation enthalpy -188.3 kJ/mol.", "Measured on Hf2Si (I4/mcm): formation enthalpy -0.65 eV/atom (298 K).", "Measured on Hf2Si (I4/mcm): formation enthalpy -190 kJ/mol (298 K)."], "structure": {"cell": {"a": 4.721, "c": 5.658}, "sites": [["Hf", "2a", 0, 0, 0], ["Hf", "2c", "1/3", "2/3", 0.25], ["Si", "2d", "1/3", "2/3", 0.75]], "relaxed_in": "r²SCAN", "before_relaxation": {"source": "a guess, made by putting other elements into a known structure and scaling its cell", "space_group": "P6_3/mmc", "cell": {"a": 4.703, "c": 5.761}, "sites": [["Hf", "2a", 0, 0, 0], ["Hf", "2c", "1/3", "2/3", 0.25], ["Si", "2d", "1/3", "2/3", 0.75]]}}, "notes_on_the_results": {"notes": ["The crystal lies 299 meV per atom above another structure of this formula, one from the Materials Project in space group I4/mcm. That structure has a formation energy of −0.789 eV per atom and 18.5 Å³ per atom, and is listed with 6 atoms in its primitive cell. On its own mesh of k-points, that structure's gap is zero in r²SCAN. The Materials Project or the COD lists a sample in that space group.", "No lower state came from starting with parallel spins.", "Its electrons could fill whole bands, but these overlap the next by at least 0.71 eV."]}, "run_times": {"relaxation_and_ground_state": ["The learned potential PET-MAD, first guess at the structure, which DFT may not use (6 atoms): 9 s on 4 vCPUs (Intel Xeon).", "r²SCAN single point, 5 runs (6 atoms): from 8 s (448 k-points, light settings) to 14 s (1,089 k-points) on 4 vCPUs (AMD EPYC), summing to 59 s.", "r²SCAN relaxation (6 atoms, 448 k-points, 5 steps): 15 s on 4 vCPUs (AMD EPYC).", "r²SCAN single point with band energies (6 atoms, 567 k-points, bands at 176 k-points): 18 s on 4 vCPUs (AMD EPYC).", "r²SCAN single point with density of states (6 atoms, 180 k-points, 1,440-point k-mesh for the density of states): 12 s on 4 vCPUs (AMD EPYC).", "r²SCAN+SOC single point with density of states (6 atoms, 180 k-points, 1,440-point k-mesh for the density of states): 14 s on 16 vCPUs (AMD EPYC).", "Together these used 11 vCPU-minutes."]}}